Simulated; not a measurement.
{"formula": "BiZr3F15", "space_group": "P-1", "property": "orbital make-up of the electronic states", "method": {"name": "r²SCAN, with Löwdin's projections of the states", "program": "our DFT code", "known_error": "In our tests on 61 crystals, our DFT code and VASP agreed within 0.05 eV on a centre and 1 point on a share nine times in ten, but another choice of orbitals often changes a share by 10 to 60% of itself, and typically moves a centre by 0.1 eV, or by 0.3 for an early metal's d and 0.7 for a metal's p."}, "notes": ["Our DFT code projects the states on free atoms' orbitals, made orthogonal by Löwdin's method, and our own script averages over energy, so counts and shares are approximate.", "A shell's centre is the mean energy of the middle 80% of its filled states, over all its element's atoms, and its marks are the means around their 10% and 90% points. Its count includes its share of the bonds, so a formally empty shell has one too.", "What a shell has below the lowest energy that is counted, as in the 2s bands of N, O and F, is left out, so its count can be short.", "Energies are from the valence-band top, and states are counted down to −12 eV, or −17 for Bi 6s. A shell may have gaps between its marks, so its centre is a mean and needn't be a level. Weight in a distant band can pull a mark far out, and the centre too.", "The shares of the highest filled and the lowest empty state are means over any states that are degenerate with them. Those within 0.3 eV can differ, since a flatter band nearby can outweigh that state.", "The rest of the states lies in shells that aren't named, such as most elements' outer s, or in no orbital, as between the atoms. Most metals' empty p shells aren't projected on, so their neighbours' counts and shares take in part of that weight.", "These states are calculated without spin–orbit coupling, which would split Bi 6p.", "The remaining notes are on the crystal's structure and ground state.", "Without spin–orbit coupling, the gap in r²SCAN of a compound of Pb, Bi or Po can be far wider than the real one, as it is in PbTe and Bi₂Te₃.", "With spin–orbit coupling a gap in r²SCAN is usually too narrow, so it needn't be nearer the real one than the gap without."], "caution": "The crystal's structure or ground state is in some doubt; see the notes after the results.", "values": {"filled_shells": {"Bi 6s": {"electrons_per_atom": 1.9, "centre_eV": -6.14, "lower_mark_eV": -8.4, "upper_mark_eV": -0.1}, "Bi 6p": {"electrons_per_atom": 0.8, "centre_eV": -4.15, "lower_mark_eV": -4.7, "upper_mark_eV": -2.7}, "Zr 4d": {"electrons_per_atom": 1.4, "centre_eV": -3.64, "lower_mark_eV": -4.6, "upper_mark_eV": -2.1}, "F 2p": {"electrons_per_atom": 5.6, "centre_eV": -2.4, "lower_mark_eV": -4.2, "upper_mark_eV": -1.1}}, "shares_within_0.3_eV_of_the_valence_band_top_percent": {"F 2p": 67, "Bi 6s": 26, "Zr 4d": 4, "the rest": 3}, "shares_within_0.3_eV_of_the_conduction_band_bottom_percent": {"Zr 4d": 85, "F 2p": 11, "Bi 6p": 2, "the rest": 3}, "shares_of_the_highest_filled_state_percent": {"F 2p": 67, "Bi 6s": 26, "Zr 4d": 3, "the rest": 3}, "shares_of_the_lowest_empty_state_percent": {"Zr 4d": 85, "F 2p": 9, "Bi 6p": 4, "the rest": 2}}, "structure": {"cell": {"a": 8.157, "b": 8.174, "c": 16.361, "alpha": 100.04, "beta": 99.96, "gamma": 99.88}, "sites": [["Bi", "2i", 0.1772, 0.3238, 0.3739], ["Bi", "2i", 0.3166, 0.7506, 0.0876], ["Zr", "2i", 0.1799, 0.3233, 0.8717], ["Zr", "2i", 0.2427, 0.2503, 0.1208], ["Zr", "2i", 0.2458, 0.8258, 0.3405], ["Zr", "2i", 0.2546, 0.2523, 0.6258], ["Zr", "2i", 0.257, 0.8219, 0.8366], ["Zr", "2i", 0.3264, 0.7561, 0.5876], ["F", "2i", 0.0019, 0.7785, 0.3881], ["F", "2i", 0.0127, 0.7712, 0.8886], ["F", "2i", 0.0289, 0.746, 0.2311], ["F", "2i", 0.0281, 0.6779, 0.0752], ["F", "2i", 0.054, 0.7616, 0.7387], ["F", "2i", 0.07, 0.6943, 0.5725], ["F", "2i", 0.143, 0.0319, 0.3361], ["F", "2i", 0.1592, 0.056, 0.8446], ["F", "2i", 0.1807, 0.5699, 0.3214], ["F", "2i", 0.1944, 0.5536, 0.8226], ["F", "2i", 0.2002, 0.9984, 0.1058], ["F", "2i", 0.2282, 0.2117, 0.5001], ["F", "2i", 0.2333, 0.229, 0.9951], ["F", "2i", 0.236, 0.9972, 0.6167], ["F", "2i", 0.2492, 0.5307, 0.9724], ["F", "2i", 0.2582, 0.5528, 0.4866], ["F", "2i", 0.2686, 0.5017, 0.6368], ["F", "2i", 0.278, 0.274, 0.7527], ["F", "2i", 0.2653, 0.5028, 0.1416], ["F", "2i", 0.2793, 0.2699, 0.2466], ["F", "2i", 0.3094, 0.8527, 0.4737], ["F", "2i", 0.3205, 0.8626, 0.9646], ["F", "2i", 0.3438, 0.83, 0.2365], ["F", "2i", 0.3519, 0.8046, 0.7191], ["F", "2i", 0.4367, 0.3542, 0.9034], ["F", "2i", 0.4562, 0.0207, 0.8596], ["F", "2i", 0.459, 0.0395, 0.3829], ["F", "2i", 0.4666, 0.3522, 0.4064], ["F", "2i", 0.4911, 0.7256, 0.3647], ["F", "2i", 0.4988, 0.7245, 0.8617]], "relaxed_in": "r²SCAN", "starting_structure": "a calculated one from the Materials Project"}, "ground_state": {"method": "r²SCAN", "program": "our DFT code", "energy_above_hull_meV_per_atom": 13, "magnetic_order": "none"}, "notes_on_the_results": {"notes": ["The remaining notes are on the crystal's structure and ground state.", "The ground state's band edges weren't searched for again with spin–orbit coupling, so its gap with that may be too wide."]}, "run_times": {"this_property": ["Our DFT code, r²SCAN single point with density of states (76 atoms, 48 k-points, 196-point k-mesh for the density of states): 12 min on 16 vCPUs (Intel Xeon)."]}}